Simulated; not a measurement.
{"formula": "Rb2Co3S4", "space_group": "Ibam", "property": "effective masses", "method": {"name": "r²SCAN without spin–orbit coupling or phonons, as the bare bands' conductivity masses, averaged over each edge's carriers at 300 K", "program": "The DFT code and BoltzTraP2 26.3.1", "known_error": "We have no test on magnets or on bands as narrow as its electrons' and holes', whose masses depend strongly on the functional, and whose real carriers often hop as small polarons."}, "notes": ["A carrier's mass is the harmonic mean over directions.", "The distance to the next band is the least at one k-point, among the states within 0.1 eV of the edge.", "The masses are averaged over magnetic domains.", "The moments are held in their order, which a real crystal may have lost at 300 K. Another order, even of nearly the same energy, can halve or double a heavy mass.", "Values are capped at 50 mₑ. A heavier mass is only rough, and the interpolation's noise can make it far too light.", "The remaining notes are on the crystal's structure and ground state.", "r²SCAN's large moments can open a gap in a chalcogenide or pnictide of Fe, Co or Ni that is really a metal, as FeSe is, though a real gap may also be over twice as wide.", "r²SCAN can choose the wrong magnetic order, or give one to a crystal that really has none."], "caution": "Some of these results are doubtful; see the notes after them.", "structure": {"cell": {"a": 5.568, "b": 11.051, "c": 13.331}, "sites": [["Rb", "8j", 0.2339, 0.3786, 0], ["Co", "4a", 0, 0, 0.25], ["Co", "8g", 0, 0.2656, 0.25], ["S", "16k", 0.2242, 0.1314, 0.1557]], "relaxed_in": "r²SCAN", "starting_structure": "a calculated one from the Materials Project"}, "values": {"electron_mass_mₑ": 3.2, "electron_masses_by_direction_mₑ": {"along a": 2.0, "along b": 2.5, "along c": 39}, "electron_density_of_states_mass_mₑ": 5.7, "effective_density_of_conduction_states_at_300_K_per_cm3": 3.4e+20, "distance_to_the_next_conduction_band_of_its_spin_eV": 0.0, "hole_mass_mₑ": 12, "hole_masses_by_direction_mₑ": {"along a": 6.8, "along b": 12, "along c": "over 50"}, "hole_density_of_states_mass_mₑ": 17, "effective_density_of_valence_states_at_300_K_per_cm3": 1.8e+21, "distance_to_the_next_valence_band_of_its_spin_eV": 0.0}, "ground_state": {"method": "r²SCAN", "program": "dft", "energy_above_hull_meV_per_atom": 0, "magnetic_order": "antiferromagnetic"}, "notes_on_the_results": {"notes": ["Holes: 6.76 mₑ along a, 12.1 along b and 71 along c, with a harmonic mean of 12.3. Their density-of-states mass, with all bands and valleys, is 17.1 mₑ. At the edge's own wavevector, the next band of its spin lies 0.03 eV lower. Among the states within 0.1 eV of the edge, that vertical distance falls to zero.", "The gap of these bands, 0.96 eV, is well under HSE06's, 2.61, but HSE06 can overstate the gaps of such compounds, so either may be the nearer.", "The magnetic cell is twice as large as the crystal's primitive cell. That folds the bands, so the next band can be the same one, brought from another wavevector.", "The remaining notes are on the crystal's structure and ground state.", "Learned potentials relaxed some other structures of this formula and put them higher, and DFT didn't calculate them, so one may still be lower.", "A non-collinear magnetic order, of which none was calculated, is likely to be lower.", "In its magnetic order, a distortion strains the crystal by up to 0.4% and shifts atoms by up to 0.03 Å, which is averaged out in the structure that is given."]}, "run_times": {"this_property": ["r²SCAN single point with band energies, 11 runs (36 atoms, 72 k-points, spin-polarised): from 40 s (bands at 1 k-point) to 3.6 min (bands at 160 k-points) on 16 vCPUs (AMD EPYC), summing to 29 min.", "BoltzTraP2, band interpolation and Boltzmann transport (36 atoms, 36 bands, 697 irreducible k-points): 28 s on 4 vCPUs (AMD EPYC).", "Together these used 7.8 vCPU-hours."]}}